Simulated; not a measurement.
{"formula": "Ag4Mn3O8", "space_group": "R32", "property": "orbital make-up of the electronic states", "method": {"name": "r²SCAN+U (U = 1.7 eV on Mn), with Löwdin's projections of the states", "program": "our DFT code", "known_error": "In our tests on eleven compounds of Cr to Ni, VASP's U, which acts on other orbitals than our DFT code's, gave the d states 1 to 9 points more of the valence edge, in one made the lowest empty state another band's, and moved the d states' centre up by up to 0.4 eV and the anion's p down by up to 0.6 in the five where those were compared, while another choice of orbitals often changes a share by 10 to 60% of itself."}, "notes": ["Our DFT code projects the states on free atoms' orbitals, made orthogonal by Löwdin's method, and our own script averages over energy, so counts and shares are approximate.", "A shell's centre is the mean energy of the middle 80% of its filled states, over all its element's atoms, and its marks are the means around their 10% and 90% points. Its count includes its share of the bonds, so a formally empty shell has one too.", "What a shell has below the lowest energy that is counted, as in the 2s bands of N, O and F, is left out, so its count can be short.", "Energies are from the valence-band top, and states are counted down to −12 eV. A shell may have gaps between its marks, so its centre is a mean and needn't be a level. Weight in a distant band can pull a mark far out, and the centre too.", "The U lowers the filled states of the shell that it acts on and raises the empty ones, so these figures depend on its size.", "The shares of the highest filled and the lowest empty state are means over any states that are degenerate with them. Those within 0.3 eV can differ, since a flatter band nearby can outweigh that state.", "The rest of the states lies in shells that aren't named, such as most elements' outer s, or in no orbital, as between the atoms. Most metals' empty p shells aren't projected on, so their neighbours' counts and shares take in part of that weight.", "The remaining notes are on the crystal's structure and ground state.", "In our tests on oxides, the gap in r²SCAN with a U missed measured ones by 0.5 eV on average, and was about as often too wide as too narrow.", "r²SCAN+U can choose the wrong magnetic order, or give one to a crystal that really has none."], "values": {"filled_shells": {"Ag 4d": {"electrons_per_atom": 9.8, "centre_eV": -2.56, "lower_mark_eV": -4.3, "upper_mark_eV": -1.0}, "Mn 3d": {"electrons_per_atom": 4.8, "centre_eV": -4.4, "lower_mark_eV": -6.6, "upper_mark_eV": -1.7}, "O 2p": {"electrons_per_atom": 5.0, "centre_eV": -3.65, "lower_mark_eV": -6.1, "upper_mark_eV": -1.0}}, "shares_within_0.3_eV_of_the_valence_band_top_percent": {"O 2p": 50, "Ag 4d": 40, "Mn 3d": 7, "the rest": 4}, "shares_within_0.3_eV_of_the_conduction_band_bottom_percent": {"Mn 3d": 44, "O 2p": 25, "Ag 4d": 4, "the rest": 27}, "shares_of_the_highest_filled_state_percent": {"O 2p": 51, "Ag 4d": 41, "Mn 3d": 5, "the rest": 3}, "shares_of_the_lowest_empty_state_percent": {"Mn 3d": 43, "O 2p": 21, "Ag 4d": 5, "the rest": 31}, "other_spins_edge_below_the_valence_band_top_eV": 0.29, "other_spins_edge_above_the_conduction_band_bottom_eV": 0.79, "top_and_bottom_have_opposite_spins": false}, "structure": {"cell": {"a": 12.653, "c": 15.279}, "sites": [["Ag", "3a", 0, 0, 0], ["Ag", "9e", 0.337, 0, 0.5], ["Ag", "18f", 0.0377, 0.1549, 0.5964], ["Ag", "18f", 0.0661, 0.5253, 0.6439], ["Mn", "9d", 0.5402, 0, 0], ["Mn", "9e", 0.7054, 0, 0.5], ["Mn", "18f", 0.0548, 0.9027, 0.1946], ["O", "6c", 0, 0, 0.2623], ["O", "18f", 0.0143, 0.7574, 0.7456], ["O", "18f", 0.0506, 0.5607, 0.7823], ["O", "18f", 0.0507, 0.8359, 0.4209], ["O", "18f", 0.0507, 0.1428, 0.8654], ["O", "18f", 0.0589, 0.2455, 0.272]], "relaxed_in": "r²SCAN+U (U = 1.7 eV on Mn)", "starting_structure": "a calculated one from the Materials Project"}, "ground_state": {"method": "r²SCAN+U", "program": "our DFT code", "energy_above_hull_meV_per_atom": 0, "magnetic_order": "ferromagnetic"}, "run_times": {"this_property": ["Our DFT code, r²SCAN+U single point with density of states (60 atoms, 3×3×3 k-mesh, 7×7×7 k-mesh for the density of states, spin-polarised): 16 min on 16 vCPUs (AMD EPYC)."]}}